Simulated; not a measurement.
{"formula": "TlBiHgTe3", "space_group": "Cmcm", "property": "Bader charges", "method": {"name": "r²SCAN+rVV10, with Bader's analysis of the density", "program": "our DFT code", "known_error": "In our tests on over 100 crystals, our DFT code's and VASP's mean charges of an element differed by 0.01 e in the median, and by about 0.3 e at most, in perchlorates, where our DFT code's match a calculation with all the electrons."}, "notes": ["A Bader charge is not an oxidation state: in a salt it's usually smaller, and in an alloy it also counts how the atoms share the space.", "Our own script averages the atoms' charges, and gives any maximum of the density on a bond between two like atoms of a non-metal or metalloid to those atoms.", "The values leave out spin–orbit coupling.", "The remaining notes are on the crystal's structure and ground state.", "The ground state's two gaps alone don't show whether spin–orbit coupling has inverted the bands.", "Without spin–orbit coupling, the gap in r²SCAN+rVV10 of a compound of Pb, Bi or Po can be far wider than the real one, as it is in PbTe and Bi₂Te₃.", "With spin–orbit coupling a gap in r²SCAN+rVV10 is usually too narrow, unless the bands are inverted, so it needn't be nearer the real one than the gap without."], "values": {"mean_charges_e": {"Tl": 0.51, "Bi": 0.84, "Hg": 0.07, "Te": -0.47}, "mean_basin_volumes_Å3": {"Tl": 30.8, "Bi": 25.9, "Hg": 25.3, "Te": 38.0}}, "structure": {"cell": {"a": 4.548, "b": 14.716, "c": 11.721}, "sites": [["Tl", "4c", 0, 0.2439, 0.25], ["Bi", "4a", 0, 0, 0], ["Hg", "4c", 0, 0.5447, 0.25], ["Te", "4c", 0, 0.9195, 0.25], ["Te", "8f", 0, 0.3551, 0.5459]], "relaxed_in": "r²SCAN+rVV10", "starting_structure": "a calculated one from the Open Quantum Materials Database"}, "ground_state": {"method": "r²SCAN+rVV10", "program": "our DFT code", "energy_above_hull_meV_per_atom": 21, "magnetic_order": "none"}, "run_times": {"this_property": ["Our DFT code, r²SCAN+rVV10 single point with Bader charges (12 atoms, 120 k-points): 78 s on 4 vCPUs (Intel Xeon)."]}}